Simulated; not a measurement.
{"formula": "Cs2ZrAs2O6", "space_group": "P-3m1", "property": "electric field gradients and quadrupole couplings", "method": {"name": "r²SCAN", "program": "dft", "known_error": "In our tests on 74 crystals, 83 quadrupole couplings of various elements lay typically 10% from the measured ones, and within 25% four times in five, though small ones can be far off."}, "notes": ["The gradients are for atoms at rest. Vzz is the tensor's principal value of largest size. A coupling is the size of eQVzz/h, for the isotope's tabulated quadrupole moment Q (Stone, IAEA, INDC(NDS)-0833, 2021).", "The remaining notes are on the crystal's structure and ground state.", "The gap in r²SCAN is typically 20 to 30% too narrow, by our tests."], "values": {"sites": {"Cs": {"Vzz_1e21_V_per_m2": -7.21, "asymmetry": 0.0, "isotope": "133Cs", "quadrupole_coupling_size_MHz": 0.598, "highest_NQR_line_MHz": 0.128}, "Zr": {"Vzz_1e21_V_per_m2": 0.65, "asymmetry": 0.0, "isotope": "91Zr", "quadrupole_coupling_size_MHz": 2.76, "highest_NQR_line_MHz": 0.828}, "As": {"Vzz_1e21_V_per_m2": -25.2, "asymmetry": 0.0, "Vzz_axis": "along c", "isotope": "75As", "quadrupole_coupling_size_MHz": 189, "highest_NQR_line_MHz": 94.7}, "O": {"Vzz_1e21_V_per_m2": 8.47, "asymmetry": 0.08, "isotope": "17O", "quadrupole_coupling_size_MHz": 5.25, "highest_NQR_line_MHz": 1.57}}}, "structure": {"cell": {"a": 5.729, "c": 7.246}, "sites": [["Cs", "2d", "1/3", "2/3", 0.3922], ["Zr", "1a", 0, 0, 0], ["As", "2d", "1/3", "2/3", 0.9323], ["O", "6i", 0.1727, 0.8273, 0.8229]], "relaxed_in": "r²SCAN", "starting_structure": "a calculated one, made by putting other elements into a structure from the Materials Project or the Crystallography Open Database and relaxing it with the learned potential PET-OMat"}, "ground_state": {"method": "r²SCAN", "program": "dft", "energy_above_hull_meV_per_atom": 28, "magnetic_order": "none"}, "notes_on_the_results": {"notes": ["By Löwdin's projections, As's p orbital along the axis of Vzz holds 0.99 electrons, and the two across it 0.62 each on average. These counts move charge from anions to cations, so they compare only between sites with like neighbours, and to about 0.03 electron. In our tests such counts followed large changes of a gradient, but not always those of about 10%."]}, "run_times": {"this_property": ["r²SCAN single point with electric field gradients (11 atoms, 240 k-points): 15 s on 4 vCPUs (Intel Xeon).", "r²SCAN single point (11 atoms, 240 k-points): 17 s on 4 vCPUs (Intel Xeon).", "Together these used 2.1 vCPU-minutes."]}}